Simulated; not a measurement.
{"material": "amorphous Hf₅₇La₂₃Sr₁₁Si₉ oxide", "nominal_atomic_percent": {"Hf": 20.54, "La": 8.29, "O": 63.96, "Si": 3.24, "Sr": 3.96}, "how_its_cells_were_made": "The learned potential PET-MAD-S 1.6 cooled 6 melts of about 98 atoms (starting temperature 4300 to 4500 K) at 94 to 99 K/ps, with its pressure corrected to DFT's, to 45% of their starting temperature, and then to 300 K in a few ps. VASP, in r²SCAN+rVV10 without spin, then relaxed each glass's atoms and volume at 0 K. Springs kept the hot anions from pairing. So fast a quench leaves more disorder than a real glass has, and the composition may really crystallise or unmix.", "cell": "Number 5 of 6. One cell's values scatter about the glass's.", "atoms_in_the_cell": {"Hf": 21, "La": 8, "O": 64, "Si": 3, "Sr": 4}, "structure": {"method": "A learned potential's quench, last relaxed in r²SCAN+rVV10 by our DFT code.", "cubic_cell_side_angstrom": 11.153, "positions_angstrom": {"Hf": [[4.44, 1.85, 0.66], [11.15, 3.22, 9.32], [9.3, 4.66, 0.31], [0.53, 4.03, 5.72], [4.92, 8.15, 3.14], [5.8, 4.44, 2.24], [5.32, 10.77, 8.88], [3.88, 8.25, 10.8], [6.12, 5.02, 10.18], [7.47, 8.66, 6.13], [2.2, 5.52, 3.35], [8.01, 2.42, 9.27], [7.72, 8.3, 9.39], [10.48, 8.92, 7.8], [7.64, 7.54, 1.4], [7.65, 3.73, 5.23], [9.86, 9.71, 3.31], [7.2, 10.58, 0.62], [5.57, 2.27, 7.28], [4.18, 10.36, 5.92], [1.5, 7.8, 5.49]], "La": [[5.26, 6.1, 6.3], [11.1, 7.81, 11.15], [6.5, 0.35, 3.6], [9.15, 5.77, 7.54], [9.92, 2.23, 3.02], [8.91, 0.73, 6.57], [2.6, 5.14, 10.87], [3.65, 2.69, 4.57]], "O": [[0.62, 2.0, 6.06], [3.62, 2.8, 7.17], [7.2, 6.81, 10.63], [9.78, 4.01, 5.05], [0.07, 9.68, 9.51], [4.85, 3.93, 0.32], [6.08, 3.34, 8.99], [0.46, 1.24, 1.71], [6.02, 6.55, 2.27], [8.73, 8.13, 3.07], [6.0, 7.85, 4.93], [2.51, 2.99, 0.92], [4.04, 0.41, 7.55], [2.82, 0.54, 0.86], [4.67, 6.45, 10.63], [8.63, 11.13, 2.15], [6.89, 7.29, 7.84], [2.4, 4.85, 6.4], [5.26, 1.11, 5.45], [8.15, 10.15, 4.95], [9.6, 2.75, 10.76], [7.41, 4.23, 3.32], [0.61, 7.55, 7.23], [6.84, 0.88, 8.1], [1.55, 3.62, 3.95], [9.83, 1.78, 8.5], [3.11, 7.26, 4.11], [7.8, 0.83, 10.55], [4.2, 5.18, 8.33], [7.82, 2.89, 7.1], [10.04, 4.16, 2.05], [9.6, 7.54, 9.12], [0.71, 5.98, 4.74], [8.25, 4.56, 9.46], [0.22, 10.64, 6.78], [11.07, 4.95, 10.38], [5.8, 9.71, 6.99], [3.7, 9.67, 9.46], [6.2, 9.48, 10.23], [9.29, 7.83, 6.27], [1.54, 6.01, 1.65], [3.68, 8.6, 1.58], [8.48, 9.69, 7.89], [4.09, 4.82, 3.39], [2.95, 8.89, 6.33], [5.68, 0.43, 1.34], [8.53, 9.03, 0.12], [4.54, 10.01, 3.93], [2.29, 0.24, 5.03], [9.39, 6.54, 1.12], [10.75, 0.29, 4.38], [1.01, 1.63, 10.32], [10.91, 4.23, 7.58], [8.11, 1.8, 4.58], [2.01, 3.79, 8.95], [5.13, 2.49, 2.66], [2.15, 7.47, 10.49], [7.55, 5.64, 5.83], [0.38, 8.88, 4.31], [7.24, 4.48, 0.68], [11.0, 9.52, 1.68], [6.45, 9.12, 2.03], [4.76, 1.19, 10.0], [5.62, 3.75, 5.76]], "Si": [[1.63, 1.66, 0.7], [3.05, 4.19, 7.76], [0.76, 0.45, 5.54]], "Sr": [[9.65, 6.01, 3.63], [2.07, 10.16, 2.69], [1.95, 11.11, 8.74], [10.18, 0.18, 11.02]]}}, "density": {"method": "The volume that VASP's r²SCAN+rVV10 gave after the learned potential's quench.", "known_error": "It was 4% from the measured density (root mean square) in 45 oxide glasses and dense films.", "g_per_cm3": 7.56}, "thermal_conductivity": {"method": "Calculated by the harmonic theory of Allen and Feldman, in r²SCAN+rVV10 without spin, by our plane-wave PAW DFT code. That relaxed the cell's atoms again at its volume, to 0.003 eV/Å, and found its force constants by perturbation theory, at 500 eV and Γ. They were interpolated to 4×4×4 wavevectors, with the long-ranged forces of the Born charges. A mode's diffusivity sums its couplings to the others by the heat flux, and we gave that sum's delta function a Gaussian's standard deviation of 1 meV, which is four spacings of the lower half of the modes. The modes have Bose–Einstein statistics, and the structure is frozen at every temperature. Anharmonicity, the long free paths of sound waves, any electrons' heat and a film's interfaces are left out.", "known_error": "It usually reads low, and it failed its check on films. For about 55 bulk oxide glasses at room temperature, it gave a median 0.8 of the measured value, and 0.65 to 1.1 for eight in ten. About a quarter of those were measured as diffusivities, which we multiplied by our own heat capacities. For 19 oxide and nitride films the median was 0.8 too, but that range was 0.5 to 1.6, and it predicted the changes between one laboratory's films no better than assuming none. In–Zn and In–Ga–Zn oxides read 0.45 to 0.75, and no oxide of Hf or Zr could be checked. Other temperatures are nearly unchecked, and the cold values can be much lower still, as Si₃N₄'s was at 100 K.", "at_300_k_w_per_m_k": 0.731, "along_x_y_and_z_at_300_k_w_per_m_k": [0.738, 0.717, 0.738], "by_temperature_w_per_m_k": {"100 K": 0.398, "150 K": 0.529, "200 K": 0.622, "250 K": 0.686, "300 K": 0.731, "400 K": 0.785, "500 K": 0.815, "600 K": 0.832}}, "dielectric_response": {"method": "Perturbation theory in r²SCAN+rVV10 by our DFT code, on a shifted 2×2×2 mesh, with the ions' part from the harmonic modes at Γ. One soft mode can dominate that part in a cell.", "known_error": "These weren't themselves checked against measurements. In 356 oxide cells both constants were a median 2% above those of a method in VASP, whose static constant erred by about 25% against measured oxides. That one was 1.6 to 1.8 times too high for five of nine films with much La or Zr, and only 0.4 to 0.6 of the four highest measured constants, those of Nb₂O₅, SrTa₂O₆, LaLuO₃ and a bismuth borate.", "electronic_dielectric_constant": 3.99, "static_dielectric_constant": 18.9, "mean_born_charges_e": {"Hf": 4.87, "La": 4.16, "O": -2.44, "Si": 3.34, "Sr": 2.59}}, "run_times": ["r²SCAN+rVV10 relaxation, perturbation theory with a field and Allen–Feldman sums in our DFT code (100 atoms): 882 s on 16 vCPUs (AMD EPYC)."]}